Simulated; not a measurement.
{"formula": "Tl2SrNpSe4", "space_group": "P2/m", "property": "magnetic ground state among collinear orders", "method": {"name": "r²SCAN+rVV10", "program": "dft", "known_error": "On compounds of Ce, Yb and the actinides in our tests, it told rightly whether a magnet has a net moment or is an antiferromagnet in 29 of 41, and gave moments to 30 of 43 that have no magnetic order."}, "notes": ["The moments are spins alone, and a site's is that within a sphere whose radius is about 0.4 of its atom's shortest bond.", "A label such as Se1 counts that element's sites, in the structure's order.", "The values with spin–orbit coupling rest on a further run, with no atom moved and the spins started along c. All the others leave it out. A small change in an actinide's spin doesn't show that the coupling matters little.", "A partly filled 5f shell has several states in r²SCAN, and a calculation can end in one that is up to 0.1 eV per atom above the lowest, with another gap and another ranking of the magnetic orders.", "The moments on neptunium are the spins alone, without the orbital moment, which opposes the spin and is usually as large or larger. The real moments on neptunium, and their order, may be quite different, or they may vanish.", "r²SCAN puts the filled 5f levels of neptunium too high and the empty ones too low, so the real gap may be much wider than r²SCAN's."], "caution": "Some of these results are doubtful; see the notes after them.", "values": {"magnetic_order": "antiferromagnetic", "kind_of_order_is_decided_in_this_method": true, "net_moment_μB_per_formula_unit": 0.0, "site_moments_μB": {"Np": [3.09, -3.09], "Se1": [0.05, -0.05], "Se2": [0.06, -0.06]}, "with_spin_orbit": {"sizes_of_spin_moments_μB": {"Np": 2.92}}, "without_it_on_the_same_k_points": {"sizes_of_spin_moments_μB": {"Np": 3.09}}, "list_of_orders": [{"order": "the ground state's order (spins opposed in none of the Np–Np pairs at 4.29 Å, none at 7.46 Å and all at 7.99 Å)", "energy_meV_per_magnetic_atom": -4.1}, {"order": "spins opposed in all of the Np–Np pairs at 4.29 Å, all at 7.46 Å and none at 7.99 Å", "energy_meV_per_magnetic_atom": -3.1}, {"order": "spins opposed in none of the Np–Np pairs at 4.29 Å, all at 7.46 Å and none at 7.99 Å", "energy_meV_per_magnetic_atom": -3.0}, {"order": "spins opposed in all of the Np–Np pairs at 4.29 Å, none at 7.46 Å and all at 7.99 Å", "energy_meV_per_magnetic_atom": -2.6}, {"order": "parallel spins", "energy_meV_per_magnetic_atom": 0}]}, "structure": {"cell": {"a": 7.461, "b": 4.293, "c": 7.994, "beta": 107.8}, "sites": [["Tl", "1a", 0, 0, 0], ["Tl", "1e", 0.5, 0.5, 0], ["Sr", "1f", 0, 0.5, 0.5], ["Np", "1g", 0.5, 0, 0.5], ["Se", "2m", 0.265, 0, 0.713], ["Se", "2n", 0.2831, 0.5, 0.291]], "relaxed_in": "r²SCAN+rVV10", "starting_structure": "a calculated one from the Alexandria database"}, "ground_state": {"method": "r²SCAN+rVV10", "program": "dft", "energy_above_hull_meV_per_atom": 26}, "notes_on_the_results": {"notes": ["By their coarse meshes of k-points, the list's energies can be several meV off.", "Spins are parallel out to 7.46 Å, and opposed in all of the Np–Np pairs at 7.99 Å and in none at 8.59 Å. The spins form alternating (001) layers, 7.6 Å apart.", "This is the lowest state found from eight collinear starts. The list's distances and energies, per Np, are from rougher runs with fewer k-points, on the structure relaxed from parallel spins. With the full k-points, and relaxed only where that promised a gain, this state lies 4.0 meV per Np below parallel spins. Relaxing this order promised next to no gain, so its structure is the one to which the parallel start relaxed. In rougher runs, whose k-points may differ, another magnetic order lies only 0.9 meV per Np above the one that is given, and has a gap in r²SCAN+rVV10 that is about 0.3 eV wider. The list leaves out further states, from −1.0 up."]}}